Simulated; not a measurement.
{"formula": "TeO2", "space_group": "P-1", "property": "spin–orbit splittings at the band edges", "method": {"name": "r²SCAN with spin–orbit coupling", "program": "dft", "known_error": "In our tests on 11 semiconductors with no atom heavier than tellurium, r²SCAN's split-off energies were typically 5% under the measured ones (in Carrier and Wei, arXiv:cond-mat/0403409), while its gaps are usually too narrow, and its spin splittings have had only one test against measurement (Sakano et al., arXiv:1205.3005)."}, "notes": ["The bands, and so the gap, were made self-consistent with spin–orbit coupling, with no atom moved.", "The crystal has an inversion, which with time reversal keeps every level twofold, so no band's spins are split.", "Coordinates of k are in the reciprocal axes of the conventional cell.", "The remaining notes are on the crystal's structure and ground state.", "The gap in r²SCAN is typically 20 to 30% too narrow, by our tests."], "caution": "The crystal's structure or ground state is in some doubt; see the notes after the results.", "structure": {"cell": {"a": 5.794, "b": 7.071, "c": 7.866, "alpha": 73.79, "beta": 93.96, "gamma": 69.18}, "sites": [["Te", "2i", 0.0424, 0.4615, 0.2504], ["Te", "2i", 0.2472, 0.8218, 0.9763], ["Te", "2i", 0.3876, 0.8699, 0.4121], ["O", "2i", -0.0259, 0.8538, 0.1124], ["O", "2i", 0.0949, 0.1718, 0.2648], ["O", "2i", 0.2548, 0.497, 0.0793], ["O", "2i", 0.282, 0.4056, 0.4534], ["O", "2i", 0.3924, 0.9833, 0.6323], ["O", "2i", 0.4647, 0.8177, 0.1709]], "relaxed_in": "r²SCAN", "starting_structure": "a calculated one from the Open Quantum Materials Database"}, "values": {"r²SCAN_gap_without_the_coupling_eV": 3.11, "r²SCAN_gap_with_the_coupling_eV": 3.07, "valence_top_at": "near k = (0.33, 0.42, −0.33)", "conduction_bottom_at": "near k = (0.1, −0.31, 0.04)", "valence_spin_splitting_meV": 0, "valence_spin_splitting_coefficient_α_eV_Å": 0, "conduction_spin_splitting_meV": 0, "conduction_spin_splitting_coefficient_α_eV_Å": 0}, "measured": ["Measured on TeO2 (P43212): band gap 3.69 eV (powder, 295 K, diffuse reflectance).", "Measured on TeO2 (α, P41212): optical gap 3.75 eV.", "Measured on TeO2 (amorphous): optical gap 3.37 eV."], "ground_state": {"method": "r²SCAN", "program": "dft", "energy_above_hull_meV_per_atom": 27, "magnetic_order": "none"}, "notes_on_the_results": {"notes": ["Without the coupling, neither edge is a threefold level that lies clear of the other bands, so no split-off energy is given.", "The remaining notes are on the crystal's structure and ground state.", "The crystal's relaxation moved far from the starting structure.", "The crystal lies 27 meV per atom above another structure of this formula, a measured one (COD 1520934) in space group P2_12_12_1, whose strongest bonds, judged by their lengths, form a three-dimensional network.", "Another structure of this formula, a measured one (COD 1530871) in space group P4_32_12, whose strongest bonds, judged by their lengths, form a three-dimensional network, lies 26 meV per atom below the crystal."]}, "run_times": {"this_property": ["r²SCAN+SOC single point with band energies (18 atoms, 36 k-points, with a search for the band edges over many further k-points): 19 s on 16 vCPUs (AMD EPYC)."]}}